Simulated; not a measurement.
{"formula": "Hg4CdTe5", "space_group": "P3m1", "property": "pair of antisites", "of": {"defect": "Cd and Hg on each other's sites", "charge": 0}, "method": {"name": "r²SCAN+rVV10 supercell, relaxed in a fixed cell", "program": "dft", "known_error": "It wasn't checked against measurement; in our tests larger cells changed it by up to 0.52 eV, and may change it by more where the two atoms aren't neighbours or leave their sites."}, "notes": ["Two nearby atoms of unlike elements, from among Cd, Hg and Te, were exchanged in a supercell of 80 atoms that repeats every 9.2 Å, and all atoms were relaxed in the fixed cell.", "An element's sites are numbered in the order in which the structure lists them.", "The values leave out spin–orbit coupling."], "caution": "The crystal's structure or ground state is in some doubt; see the notes after the results.", "values": {"energy_to_exchange_two_nearby_atoms_eV": 0.0}, "structure": {"cell": {"a": 4.606, "c": 37.833}, "sites": [["Hg", "1a", 0, 0, 0], ["Hg", "1a", 0, 0, 0.1999], ["Hg", "1a", 0, 0, 0.3996], ["Hg", "1a", 0, 0, 0.5996], ["Hg", "1a", 0, 0, 0.7998], ["Hg", "1b", "1/3", "2/3", 0.4995], ["Hg", "1b", "1/3", "2/3", 0.6997], ["Hg", "1b", "1/3", "2/3", 0.8999], ["Cd", "1b", "1/3", "2/3", 0.0997], ["Cd", "1b", "1/3", "2/3", 0.2994], ["Te", "1a", 0, 0, 0.0749], ["Te", "1a", 0, 0, 0.2747], ["Te", "1a", 0, 0, 0.4744], ["Te", "1a", 0, 0, 0.6745], ["Te", "1a", 0, 0, 0.8746], ["Te", "1b", "1/3", "2/3", 0.1745], ["Te", "1b", "1/3", "2/3", 0.3743], ["Te", "1b", "1/3", "2/3", 0.5744], ["Te", "1b", "1/3", "2/3", 0.7745], ["Te", "1b", "1/3", "2/3", 0.9747]], "relaxed_in": "r²SCAN+rVV10", "starting_structure": "a calculated one from the Alexandria database"}, "ground_state": {"method": "r²SCAN+rVV10", "program": "dft", "energy_above_hull_meV_per_atom": 8, "magnetic_order": "none"}, "notes_on_the_results": {"notes": ["The cheapest pair is Cd2–Hg2 (4.61 Å), whose exchange takes 0.00 eV.", "The mean distance to the atoms that were nearest to each site goes from 2.82 to 2.83 Å with Hg on Cd2's site (4 Te) and from 2.83 to 2.82 Å with Cd on Hg2's site (4 Te).", "A learned potential (PET-OMat) gave DFT its first guesses, and found no other low minimum by pushing the atoms around this pair, leaving aside any in which it goes back. Also relaxed: Cd1–Hg2 (4.63 Å), at the same energy; Cd2–Hg3 (4.63 Å), 0.01 eV higher; Cd1–Hg1 (4.62 Å), 0.01 eV higher; Cd2–Hg6 (7.57 Å), 0.02 eV higher; Cd1–Hg8 (7.56 Å), 0.02 eV higher; Hg1–Te10 (5.40 Å) from a pushed guess, 1.86 eV higher; Hg5–Te9 (5.40 Å) from a pushed guess, 1.93 eV higher; Hg6–Te3 (5.40 Å) from a pushed guess, 1.95 eV higher; Hg8–Te5 (5.40 Å) from a pushed guess, 2.15 eV higher; Hg5–Te9 (2.83 Å), 2.22 eV higher; Hg6–Te3 (2.82 Å), 2.26 eV higher; Hg8–Te5 (2.83 Å), 2.27 eV higher; and 3 more. Part of that comparison is only on the relaxation's coarser k-points. Further pairs were relaxed only with that potential, which puts Hg7–Te4 (2.83 Å), Hg4–Te8 (2.83 Å), Hg3–Te7 (2.83 Å) and 33 more higher, though it can misrank them.", "The remaining notes are on the crystal's structure and ground state.", "The ground state's bands, in r²SCAN+rVV10, touch or overlap only slightly, and that functional can close a real gap."]}, "run_times": {"this_property": ["The learned potential PET-OMat, relaxations of a supercell with an antisite pair, 2 runs (80 atoms): 2.2 min (6 defect positions) and 3.0 min (46 defect positions) on 16 vCPUs (AMD EPYC).", "r²SCAN+rVV10 relaxation in a fixed cell, 14 runs (80 atoms, 9 k-points): from 64 s (2 steps) to 17 min (17 steps) on 16 vCPUs, summing to 69 min.", "r²SCAN+rVV10 relaxation in a fixed cell, 4 runs (80 atoms, 9 k-points): from 13 s (9 steps) to 19 s (21 steps) on one H100 GPU, summing to 66 s.", "r²SCAN+rVV10 single point (20 atoms, 392 k-points): 60 s on 16 vCPUs (AMD EPYC).", "r²SCAN+rVV10 single point (20 atoms, 36 k-points): 37 s on 4 vCPUs (Intel Xeon Platinum 8375C).", "r²SCAN+rVV10 single point, 5 runs (80 atoms, 98 k-points): 4.4 to 9.3 min each on 16 vCPUs, summing to 38 min.", "r²SCAN+rVV10 single point, 4 runs (80 atoms, 98 k-points): 9 to 22 s each on one H100 GPU, summing to 63 s.", "Together these used 30 vCPU-hours and 2.1 min of an H100.", "Its runs, timed or not, include those on the perfect crystal."]}}